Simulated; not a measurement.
{"reaction": "[BCl2(NEt2)]2 → 2 BCl2(NEt2)", "what": "Splitting the dimer of dichloro(diethylamino)borane, in the gas", "ligands": {"NEt2": "diethylamido"}, "about": "Each species is calculated as one uncharged molecule in vacuum, in its lowest form found, whatever its form in a real solid, liquid or vapour. Molecules are chosen to fill series, and some have never been made.", "series": ["Splitting the dimer of MCl2(NEt2), in the gas", "Splitting the dimer of B(NEt2)Z2, in the gas", "Splitting the dimer of BCl2Z, in the gas"], "method": {"program": "The DFT code, in Gaussian basis sets, with all electrons and scalar relativity (X2C).", "structures": "Shapes, conformers and spins were searched with the learned potential OrbMol-v2. The lowest few of each spin were then relaxed in PBE0-D3(BJ), which also gave the harmonic vibrations. That used x2c-TZVPPall on C and H, and the energies' basis on other atoms.", "energies": "Single points on those structures, each with a search for lower electronic states, in x2c-TZVPPall (quadruple zeta from K on) with added diffuse functions, and with no counterpoise correction. Open shells are unrestricted, and so is a singlet where that lowers it. Each species has the spin that is lowest in ωB97M-V, which is the main method. ωB97M(2) is a double hybrid.", "CCSD(T)": "On restricted Hartree–Fock orbitals, in x2c-TZVPPall, plus MP2's change on going to x2c-QZVPPall with added diffuse functions. Hf to Hg instead have cc-pwCVTZ-PP and cc-pwCVQZ-PP, with core potentials. The valence is correlated, with any shells just under it, and the rest is frozen. It isn't extrapolated to a complete basis.", "thermal_terms": "An ideal gas at 1 bar, of rigid rotors with PBE0-D3(BJ)'s unscaled harmonic vibrations. The entropy of modes under about 100 cm⁻¹ is damped by Grimme's formula. Only one conformer counts, so entropies and free energies of floppy molecules are rough. All the methods share these terms, and the spin–orbit shift.", "charges_and_bond_orders": "Intrinsic charges and spin populations come from the DFT code's own form of intrinsic atomic orbitals, and bond orders are Wiberg–Mayer indices in similar orbitals.", "spin_orbit_coupling": "Only degenerate radicals' first-order lowering is counted, from their PBE0 orbitals, or for a free atom from the DFT code's built-in PBE atom."}, "check_against_measurements": "This reaction counts as unchecked, as the check had too few cases like it. On 20 measured enthalpies of splitting dimers (halides of Li, Na, K, Al, Ga, In, Sn and Fe, and Al2Me6), ωB97M-V is off by a mean of 5 kJ/mol (3.1%), and passes the marks that were set beforehand.", "check_of_the_search": "Of 139 random reactions that were searched again, with 2.5 times the effort and other random starts, 0 of 263 species and 2 of 32 saddles came out over 4 kJ/mol lower. The largest fall in a barrier was 41 kJ/mol (13%). The reaction enthalpies moved by a mean of 0.1 kJ/mol (0.04%). That leaves out 1 whose repeat hadn't ended.", "products_less_reactants": {"enthalpy_at_298_K_kJ_per_mol": {"ωB97M-V": 46.2, "PBE0-D3(BJ)": 37.6, "r²SCAN-D4": 23.4, "ωB97M(2)": 46.8, "CCSD(T)": 48.4}, "agreement": "The 5 values agree on its sign. They span 25 kJ/mol, or 54% of ωB97M-V's.", "its_parts_kJ_per_mol": {"ωB97M-V electronic energy": 54.6, "spin–orbit shift": 0.0, "PBE0-D3(BJ) zero-point energy": -13.6, "heating to 298 K": 5.2}, "PBE0-D3(BJ)_entropy_at_298_K_J_per_mol_K": 252, "ωB97M-V_Gibbs_energy_at_1_bar_kJ_per_mol": {"298 K": -29, "500 K": -77, "700 K": -122}, "D3(BJ)_dispersion's_part_of_PBE0's_value_kJ_per_mol": 52.4}, "ceilings_on_the_rate": {"method": "A rough ceiling, as no path was searched: the equilibrium constant, times the rate at which the two products would rejoin if every collision of hard spheres 5 Å across did so, and at most kT/h. A barrier to rejoining, a change of spin or the need to line up makes the real rate lower, perhaps by powers of ten. It's the forward rate alone, in the high-pressure limit, so a small molecule at a reactor's pressure can be far slower, and a surface far faster. The rates aren't checked against measurements, and an error of 10 kJ/mol changes one 8-fold at 300 °C. The methods share their entropies, whose error can be tenfold too, and isn't in the spread.", "200 °C": "In every method it's at the cap that kT/h sets, 10^13.0 per s, so the energies don't limit it.", "300 °C": "In every method it's at the cap that kT/h sets, 10^13.1 per s, so the energies don't limit it.", "400 °C": "In every method it's at the cap that kT/h sets, 10^13.1 per s, so the energies don't limit it."}, "species": [{"species": "[BCl2(NEt2)]2", "name": "dichloro(diethylamino)borane dimer", "formula": "C8H20B2Cl4N2", "spin": "singlet", "starts_relaxed": {"by the learned potential": 80, "by DFT, until clearly higher": 4}, "in_PBE0-D3(BJ)": {"bonds_to_the_centre": [{"ligand": "Cl", "count": 4, "distances_Å": {"B–Cl": 1.831}, "bond_order": 0.99, "relaxed_force_constant_N_per_m": 235, "ligand's_intrinsic_charge_e": -0.19}, {"ligand": "NEt2", "count": 2, "binds": "bridging", "distances_Å": {"B–N": [1.61, 1.618]}, "sum_of_those_bonds'_orders": 1.5, "ligand's_intrinsic_charge_e": 0.16}], "angles_degrees": {"Cl–B–Cl": [109], "Cl–B–N": [112, 113, 116], "N–B–N": [93]}, "distance_between_the_centres_Å": 2.2, "bond_order_between_the_centres": 0.04, "centre's_charge_e": {"intrinsic": 0.21, "Bader": 2.08}, "dipole_moment_D": 1.6, "highest_filled_level_eV": -8.05, "orbital_gap_eV": 7.78, "zero_point_energy_kJ_per_mol": 788.8, "entropy_at_298_K_J_per_mol_K": 564, "strongest_harmonic_infrared_bands_[cm⁻¹,km/mol]": [[784, 118], [833, 172], [860, 247], [949, 174], [1186, 114]], "atoms_Å": "B 0.000 0.000 0.000; Cl -0.363 -0.449 1.738; Cl -0.684 -1.288 -1.099; C -1.139 3.797 0.455; C -0.700 2.387 0.794; N -0.476 1.497 -0.389; C -1.657 1.576 -1.294; C -2.959 1.202 -0.621; H -2.163 3.837 0.087; H -0.483 4.266 -0.276; H -1.097 4.392 1.369; H -1.437 1.901 1.429; H 0.227 2.422 1.360; H -1.693 2.587 -1.699; H -1.469 0.909 -2.127; H -2.898 0.216 -0.161; H -3.743 1.167 -1.379; H -3.270 1.919 0.139; B 0.978 1.662 -1.060; Cl 1.912 3.170 -0.610; Cl 0.899 1.537 -2.881; C 2.917 -0.650 1.549; C 2.387 0.589 0.858; N 1.539 0.322 -0.347; C 2.248 -0.631 -1.246; C 3.611 -0.143 -1.686; H 3.695 -1.149 0.971; H 2.129 -1.367 1.770; H 3.362 -0.344 2.497; H 3.207 1.229 0.541; H 1.791 1.168 1.558; H 2.315 -1.586 -0.725; H 1.616 -0.786 -2.112; H 3.549 0.841 -2.149; H 4.002 -0.837 -2.433; H 4.334 -0.097 -0.871"}}, {"species": "BCl2(NEt2)", "name": "dichloro(diethylamino)borane", "formula": "C4H10BCl2N", "spin": "singlet", "starts_relaxed": {"by the learned potential": 32, "by DFT, until clearly higher": 3}, "in_PBE0-D3(BJ)": {"bonds_to_the_centre": [{"ligand": "Cl", "count": 2, "distances_Å": {"B–Cl": 1.77}, "bond_order": 1.11, "relaxed_force_constant_N_per_m": 321, "ligand's_intrinsic_charge_e": -0.12}, {"ligand": "NEt2", "count": 1, "distances_Å": {"B–N": 1.385}, "bond_order": 1.33, "relaxed_force_constant_N_per_m": 673, "ligand's_intrinsic_charge_e": 0.03}], "angles_degrees": {"Cl–B–Cl": [117], "Cl–B–N": [122]}, "centre's_charge_e": {"intrinsic": 0.21, "Bader": 2.11}, "dipole_moment_D": 3.25, "highest_filled_level_eV": -7.43, "orbital_gap_eV": 7.15, "zero_point_energy_kJ_per_mol": 387.6, "entropy_at_298_K_J_per_mol_K": 408, "strongest_harmonic_infrared_bands_[cm⁻¹,km/mol]": [[926, 99], [971, 134], [1222, 95], [1304, 76], [1535, 216]], "atoms_Å": "B 0.000 0.000 0.000; Cl 1.381 -0.093 1.102; Cl 0.301 0.675 -1.608; C -2.648 -1.645 -1.274; C -2.421 -0.359 -0.501; N -1.260 -0.434 0.379; C -1.539 -1.004 1.691; C -2.033 0.034 2.682; H -1.803 -1.846 -1.933; H -2.769 -2.498 -0.604; H -3.550 -1.568 -1.885; H -2.287 0.472 -1.191; H -3.294 -0.125 0.114; H -2.283 -1.794 1.565; H -0.634 -1.479 2.069; H -2.930 0.538 2.318; H -1.265 0.788 2.856; H -2.275 -0.436 3.637"}}], "notes_on_the_results": {"remarks": ["The dimer is bridged by 2 NEt2."]}, "run_times": ["search over shapes, conformers and spins, with the learned potential OrbMol-v2, 2 runs (18 to 36 atoms): 113 to 1,325 s each on 4 vCPUs (AMD EPYC).", "PBE0-D3(BJ) relaxations and vibrations, in the DFT code (36 atoms): 613 s on 16 vCPUs (AMD EPYC).", "single points in four functionals, with PBE0's charges and bond orders, in the DFT code (36 atoms): 277 s on 16 vCPUs (AMD EPYC).", "PBE0-D3(BJ) relaxations and vibrations, in the DFT code (18 atoms): 174 s on 8 vCPUs (AMD EPYC).", "single points in four functionals, with PBE0's charges and bond orders, in the DFT code (18 atoms): 111 s on 8 vCPUs (AMD EPYC).", "CCSD(T) in a triple-zeta basis, and MP2 in a quadruple-zeta one, in the DFT code (36 atoms): 107 s on one H200.", "CCSD(T) in a triple-zeta basis, and MP2 in a quadruple-zeta one, in the DFT code (18 atoms): 366 s on 16 vCPUs (AMD EPYC)."]}